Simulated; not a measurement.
{"formula": "MgCr2O6", "space_group": "Amm2", "property": "magnetic ordering temperature, exchange couplings and magnons", "method": {"name": "r²SCAN+U (U = 1 eV on Cr) fit to collinear orders' energies, with a classical Monte Carlo", "program": "The DFT code and UppASD 6.0.2", "known_error": "On oxides and fluorides with a U it was mostly too low, and came within a quarter of the measured ordering temperature for 7 of 9 in our first test but only 1 of 11 in a second, where it gave 0.1 to 2 times the measured one, and it was far too high for a ferromagnetic iodide."}, "notes": ["These values belong to the calculated collinear order, which may well not be the real one, and another order would have others.", "The couplings are from the energies of collinear orders, with the relaxed crystal held. 15 runs were made, in cells of up to 18 atoms. The k-meshes have 36 to 72 points.", "The Curie–Weiss temperature is much rougher than an ordering temperature, and can have the wrong sign where couplings compete.", "A coupling's neighbours are the number of such pairs that an atom of its first site has, on average.", "With the same couplings, quantum spins S would have mean-field and Curie–Weiss temperatures (S + 1)/S times as large as these classical ones.", "With a U the couplings and magnons may still be too strong. Classical spins order too low, which can hide that in the temperature.", "An element's sites are numbered as they come in the structure.", "The remaining notes are on the crystal's structure and ground state.", "In our tests on oxides, the gap in r²SCAN with a U missed measured ones by 0.5 eV on average, and was about as often too wide as too narrow.", "r²SCAN+U can choose the wrong magnetic order, or give one to a crystal that really has none."], "caution": "Some of these results are doubtful; see the notes after them.", "values": {"curie_temperature_K": null, "mean_field_temperature_K": 144, "curie_weiss_temperature_K": 144, "model_keeps_the_order": null, "magnon_bandwidth_meV": null, "mean_spins_with_what_they_induce_μB": {"Cr1": 1.0, "Cr2": 1.0}, "chief_couplings": [{"pair": "Cr1–Cr2", "distance_Å": 2.83, "neighbours": 2, "J_meV": 17.7}, {"pair": "Cr1–Cr1", "distance_Å": 5.06, "neighbours": 2, "J_meV": 0.23}, {"pair": "Cr1–Cr1", "distance_Å": 5.4, "neighbours": 2, "J_meV": -0.22}, {"pair": "Cr1–Cr1", "distance_Å": 5.5, "neighbours": 4, "J_meV": 0.14}, {"pair": "Cr2–Cr2", "distance_Å": 5.06, "neighbours": 2, "J_meV": 1.4}]}, "structure": {"cell": {"a": 5.06, "b": 5.399, "c": 9.589}, "sites": [["Mg", "2a", 0, 0, 0], ["Cr", "2a", 0, 0, 0.3749], ["Cr", "2b", 0.5, 0, 0.5066], ["O", "2a", 0, 0, 0.2071], ["O", "2b", 0.5, 0, 0.668], ["O", "8f", 0.2429, 0.2186, 0.4438]], "relaxed_in": "r²SCAN+U (U = 1 eV on Cr)", "starting_structure": "a calculated one from the Alexandria database"}, "ground_state": {"method": "r²SCAN+U", "program": "dft", "energy_above_hull_meV_per_atom": 84, "magnetic_order": "ferromagnetic", "kind_of_order_is_decided_in_this_method": false}, "notes_on_the_results": {"notes": ["They are fitted to E = −Σ J e·e over pairs of unit vectors, so a positive J favours parallel spins. There are 7 couplings, out to 5.5 Å, which take in those of longer bonds. Of the couplings, 2 are too small to tell from none, and taken as none. The fit has no separate term for one bond within that reach, at 5.50 Å, so its coupling is either missing or taken in by others. The fit misses the energies by 0.08 meV per spin, where those energies span 36 meV per spin.", "All of one atom's couplings add up to: Cr1 +36.0, Cr2 +38.2 meV.", "Cooled in UppASD, the model ends in a spiral or canted state, 0.10 meV per spin below this order. That gain is 0.5% of the cooled state's energy. In that state the Cr1–Cr1 pairs at 5.40 Å that are parallel in this order have a mean cosine of −0.81, and the Cr1–Cr1 pairs at 5.50 Å that are parallel in this order have a mean cosine of +0.31. The gain is under twice what the fit misses its own energies by, so it doesn't show which state is really lower.", "In a classical Monte Carlo (UppASD) the cooled state orders at 15 K, against 144 K in mean field. Since that state isn't the collinear order that was calculated, only the mean-field figure, which is nearly the same for both, is given as a value. Its couplings of over a twentieth of the strongest join the spins only into chains. The Monte Carlo's figure then rests on what little holds the order together, and on the shape of the sample that was simulated, so it isn't given as a value. Whether and where the real crystal orders would also depend on quantum fluctuations and on the anisotropy, which is left out.", "The remaining notes are on the crystal's structure and ground state.", "The magnetic order is undecided, since the lowest states are too close to rank with confidence.", "The gap depends on the order: in r²SCAN+U and on the same k-points, another state, with opposed spins and no net moment, has a gap that is 0.15 eV wider."]}, "run_times": {"this_property": ["r²SCAN+U single point (18 atoms, 36 k-points, spin-polarised): 9 s on 16 vCPUs (AMD EPYC).", "r²SCAN+U single point, 14 runs (spin-polarised): from 14 s (9 atoms, 72 k-points) to 37 s (18 atoms, 36 k-points) on 4 vCPUs (AMD EPYC), summing to 5.7 min.", "UppASD, classical Heisenberg Monte Carlo temperature scan with the model's ground state (2 spins and 7 couplings per cell, supercells of some thousands of spins): 22 s on 16 vCPUs (Intel Xeon).", "Together these used 31 vCPU-minutes."]}}